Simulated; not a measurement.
{"reaction": "[Ce(C₂H₅NO₂)(OH)(H₂O)₅]³⁺ ⇌ [CeO(C₂H₅NO₂)(H₂O)₅]²⁺ + H⁺", "what": "Loss of a proton from Ce(IV) with 1 × glycinate, at a net charge of +3", "ligand": {"name": "glycinate", "as_a_neutral_molecule": "C₂H₅NO₂", "SMILES_without_its_movable_protons,_and_with_its_donors_numbered": "[NH2:1]CC([O-:2])=[O:3]"}, "about": "An equilibrium in water at 25 °C and infinite dilution, of the sort that decides what wet etches, cleans and polishes dissolve and keep in solution. A complex here has one central atom, and is given in its lowest form found, with whatever number of bound waters that has. Ions and ligands are crossed to fill series, so many of these species would really precipitate, polymerise or react further, or form too slowly to be seen, and none of that is considered.", "series": ["Loss of a proton from M(IV) with 1 × glycinate, at a net charge of +3", "Loss of a proton from Ce(IV) with 1 × L, at a net charge of +3", "Loss of a proton from Ce(IV) with n × glycinate, at a net charge of +4 − n", "Loss of a proton from Ce(IV) with 1 × glycinate, at a net charge of q"], "method": {"solvent": "There are two models of the water, both inside a continuum. The fuller one gives each solute 12 explicit outer waters, beyond any that are bound to its centre. The other has no outer waters. The continuum has no hydrogen bonds, and hydrates small or highly charged ions too weakly, so without outer waters a reaction that neutralises charge is often too favourable by many powers of ten.", "structures": "The learned potential OrbMol-v2, with a cheap continuum and corrections from DFT, searched the number of bound waters, the donors, the protons' places, the shape and the conformation. The lowest forms were then relaxed in B3LYP-D4 by PySCF, in C-PCM water with SMD's radii, with def2-SVP on H to F, def2-TZVP on heavier atoms (less the main groups' f functions), and diffuse functions on N, chalcogens and halogens. They were ranked by their free energy in ωB97M-V, the main method, less 8 kJ/mol for each bound water, which is our estimate of its gain from outer waters. The lowest was given outer waters, as were any close second and any likely form with one or two more bound waters, which may last only among outer ones. The lowest of those was then taken, by that method and the potential's vibrations, or by DFT's own where those were in doubt. It's used in every method. The model with no outer waters uses the form from which that cluster was begun, which needn't be its own lowest. Except under its clusters, a species is described below as it is with no outer waters.", "outer_waters": "The learned potential searched about 250 arrangements of the outer waters on that form, and B3LYP-D4 relaxed the whole of the likeliest cluster in which the solute keeps its protons and ligands. Its vibrations are from one-sided differences of DFT's forces, less the potential's estimate of their anharmonic error. A solute X has the chemical potential of X(H₂O)₁₂, less that of (H₂O)₁₂ at a twelfth of the liquid's concentration. One minimum so stands for the liquid's many arrangements. Bound waters may come off as it relaxes, which leaves more than 12 outer ones, and those further ones are subtracted at water's own chemical potential. The solute's conformation isn't searched again among the waters, so it may keep an inner hydrogen bond that they would really open. A free ligand, or an ion with only water's ligands, usually has the mean of two or three independent searches. Any CCSD(T) value with outer waters is ωB97M-V's, plus what CCSD(T) changes in the reaction without them, in which each proton is for this counted as H₃O⁺ less H₂O. There is none if a species has another form among the waters.", "free_energies": "All methods share the terms for nuclear motion: a rigid rotor with B3LYP-D4's unscaled harmonic vibrations, from differences of its forces, with Grimme's free-rotor entropy for modes under about 100 cm⁻¹. Small imaginary wavenumbers, which waters' nearly free turns often give, count as real. The terms include the spin's multiplicity and the symmetry number, which for a complex and its clusters is that of its donors on the nearest ideal polyhedron, halved if it's chiral and its ligand isn't. A linear complex has the whole molecule's, if that is larger. Other forms, conformers and orbital degeneracy aren't counted. Solutes are at 1 mol/L, and water is the pure liquid.", "stand_ins": "So it searched again, with a closed-shell element standing in for the centre, for the forms and outer waters of [Ce(C₂H₅NO₂)(OH)(H₂O)₅]³⁺, and for the forms and outer waters of [CeO(C₂H₅NO₂)(H₂O)₅]²⁺. DFT relaxed both results with the real element, and the second was taken if it was clearly lower or a new form.", "energies": "Final energies are single points by PySCF, in the def2-TZVPD basis with density fitting, in SMD's continuum of water at 25 °C, with SMD18's radii for Br and I and at least 2 Å for each metal. Elements past Kr have def2's scalar-relativistic core potentials, and there is no other relativity, no spin–orbit coupling and no counterpoise correction. The second continuum is C-PCM, with 1.2 times the van der Waals radii (1.32 Å for H, and at least 2.4 Å for metals) and no surface tensions. The values in a vacuum are on the same structures. There most ions with two or more negative charges don't bind their last electrons, which only the basis holds in. Ce has def2-TZVP, with no diffuse functions.", "water": "With outer waters, a water molecule's chemical potential is the step from (H₂O)₁₂ to (H₂O)₁₃, by the means of about 16 searches of each. Without them, it's that of one molecule in the continuum, at 55.34 mol/L.", "protons": "With outer waters, the proton's chemical potential is calculated, as the step from (H₂O)₁₂ to H⁺(H₂O)₁₂. Without them it isn't calculated: its hydration free energy is −1112.5 kJ/mol, which Tissandier and colleagues derived from measurements (as given by Kelly, Cramer and Truhlar, J. Phys. Chem. B 111, 408).", "properties": "Charges, spins and Wiberg's bond orders are of ωB97M-V's orbitals in SMD, in intrinsic atomic orbitals that are built on the free atoms' Hartree–Fock orbitals. The frontier levels are that calculation's too, where the lowest empty one is often a diffuse state, and the dipole is about the centre of mass.", "tests": "Of 464 species that were searched again with twice the starts, 13 came out over 14 kJ/mol lower with outer waters, which is 2.5 powers of ten in a constant, and 13 as much higher. The largest fall was 25 kJ/mol. Of 925 searches of outer waters on ions that had several, 1 ended over 25 kJ/mol above their middle one, or the lower of two. Such a stray is left out, but wouldn't be noticed in a complex with a ligand, which nearly always has only one. In 189 reactions with no outer waters, ωB97M-V/def2-QZVPPD was 2.9 kJ/mol from the main method on average (4.2% of their free energies' mean size). In 189 reactions with no outer waters, ωB97M-V by Psi4 was 0.9 kJ/mol from the main method on average (1.3% of their free energies' mean size).", "runs": "The runs below include those on rival forms, whose warnings needn't apply to the forms that are used."}, "results": [{"model": "with 12 outer waters", "equation": "[Ce(C₂H₅NO₂)(OH)(H₂O)₅]³⁺ ⇌ [CeO(C₂H₅NO₂)(H₂O)₅]²⁺ + H⁺", "known_error": "Against 183 pKa values of complexes and oxoacids that were measured, or follow from measured constants, ωB97M-V's values with 12 outer waters were 1.6 powers of ten off on average (26% of their mean size), with a mean error of −0.3. The other methods' average misses were: PBE0-D3(BJ) 2.2, r²SCAN-D4 2.6, CCSD(T) 2.1 (on 81). Between like-charged cases that differ only in the ion or the ligand, the 1548 changes were off by 55% of their measured mean size, and 90% of the 1221 of a power of ten or more had the right sign. Within one oxidation state, the 563 changes were off by 80% of their measured mean size, and 85% of the 362 of a power of ten or more had the right sign. The check of ωB97M-V, whose marks were 2 powers of ten, 50% and 85%, was missed. For the 15 with this case's charges, the mean error was −0.6, with a standard deviation of 1.4. Too few have this ion or this ligand to give an error for those.", "scatter": "Independent searches of one solute's outer waters scatter by about 6 kJ/mol, which here is a standard deviation of about 1.4 in the value.", "pKa": {"ωB97M-V": 0.4, "PBE0-D3(BJ)": -2.5, "r²SCAN-D4": 0.4}, "agreement": "The 3 methods differ in sign, and span 2.9. They share the structures and the model of the water, whose errors aren't in that spread."}, {"model": "with no outer waters", "equation": "[Ce(C₂H₅NO₂)(OH)(H₂O)₅]³⁺ ⇌ [CeO(C₂H₅NO₂)(H₂O)₅]²⁺ + H⁺", "known_error": "Against 184 pKa values of complexes and oxoacids that were measured, or follow from measured constants, ωB97M-V's values with no outer waters were 3.7 powers of ten off on average (61% of their mean size), with a mean error of −1.6. The other methods' average misses were: PBE0-D3(BJ) 3.7, r²SCAN-D4 3.6, LC-ωPBE-D3(BJ) 3.8, CCSD(T) 4.3 (on 98). Between like-charged cases that differ only in the ion or the ligand, the 1583 changes were off by 91% of their measured mean size, and 87% of the 1256 of a power of ten or more had the right sign. Within one oxidation state, the 564 changes were off by 118% of their measured mean size, and 85% of the 363 of a power of ten or more had the right sign. The check of ωB97M-V, whose marks were 2 powers of ten, 50% and 85%, was missed. For the 15 with this case's charges, the mean error was −6.8, with a standard deviation of 3.8. Too few have this ion or this ligand to give an error for those.", "pKa": {"ωB97M-V": -2.5, "PBE0-D3(BJ)": -1.1, "r²SCAN-D4": 1.9, "LC-ωPBE-D3(BJ)": -3.8}, "agreement": "The 4 methods differ in sign, and span 5.7, or 228% of ωB97M-V's value. They share the structures and the model of the water, whose errors aren't in that spread.", "in_another_continuum": {"ωB97M-V in C-PCM": -6.7}}], "free_energy's_parts_kJ_per_mol": {"ωB97M-V energy in a vacuum": 429.5, "ωB97M-V SMD solvation": 710.3, "the protons' cited hydration": -1112.5, "B3LYP-D4 nuclear motion, with spin and symmetry": -41.5, "total with no outer waters": -14.1, "ωB97M-V change to the model with outer waters": 16.6, "total with 12 outer waters": 2.5}, "species": [{"species": "[Ce(C₂H₅NO₂)(OH)(H₂O)₅]³⁺", "spin": "singlet", "coordination_number": 8, "shape": "distorted dodecahedral", "bonds_to_the_centre": [{"donor": "carboxyl O of C₂H₅NO₂", "B3LYP-D4_lengths_Å": [2.477, 2.503], "ωB97M-V_bond_orders": [0.44, 0.4]}, {"donor": "OH", "B3LYP-D4_lengths_Å": [2.049], "ωB97M-V_bond_orders": [1.39]}, {"donor": "H₂O", "B3LYP-D4_lengths_Å": [2.469, 2.475, 2.478, 2.5, 2.501], "ωB97M-V_bond_orders": [0.4, 0.39, 0.39, 0.38, 0.37]}], "ωB97M-V_charges_e": {"Ce": 1.49, "C₂H₅NO₂": 0.53, "H₂O, on average": 0.22, "OH": -0.14}, "the_ligands'_movable_protons_are_on": {"amine N": 1}, "most_positive_proton": {"on": "O", "ωB97M-V_charge_e": 0.44, "B3LYP-D4_bond_length_Å": 0.971}, "ωB97M-V_levels_eV": {"highest filled": -11.445, "lowest empty": -2.126}, "ωB97M-V_dipole_D": 15.08, "ωB97M-V_SMD_solvation_energy_kJ_per_mol": -1715.1, "B3LYP-D4_zero_point_energy_kJ_per_mol": 560.4, "symmetry_number": 1, "searched": {"relaxations by the learned potential": 880, "constitutions ranked by DFT": 137, "forms that DFT began to relax": 26}, "other_forms": [{"form": "[Ce(C₂H₅NO₂)(OH)(H₂O)₆]³⁺", "spin": "singlet", "shape": "tricapped trigonal prismatic", "donors": {"carboxyl O of C₂H₅NO₂": 2, "H₂O": 6, "OH": 1}, "the_ligands'_movable_protons_are_on": {"amine N": 1}, "free_energy_above_it_with_no_outer_waters_kJ_per_mol": {"ωB97M-V": 2.0, "PBE0-D3(BJ)": 9.6, "r²SCAN-D4": 0.7, "LC-ωPBE-D3(BJ)": 11.2}}, {"form": "[Ce(C₂H₅NO₂)(OH)(H₂O)₆]³⁺", "spin": "singlet", "shape": "dodecahedral", "donors": {"carboxyl O of C₂H₅NO₂": 1, "H₂O": 6, "OH": 1}, "the_ligands'_movable_protons_are_on": {"amine N": 1}, "free_energy_above_it_with_no_outer_waters_kJ_per_mol": {"ωB97M-V": 9.9, "PBE0-D3(BJ)": 7.7, "r²SCAN-D4": 8.3, "LC-ωPBE-D3(BJ)": 10.3}}], "B3LYP-D4_harmonic_wavenumbers_cm⁻¹": "19 40 46 55 71 76 83 97 98 101 111 111 119 122 127 129 145 146 150 159 178 202 205 229 236 252 259 283 291 300 314 327 340 360 367 464 468 470 471 489 518 532 591 686 895 918 1045 1102 1107 1329 1358 1403 1494 1514 1549 1553 1554 1560 1561 1574 1574 1583 3106 3172 3405 3484 3486 3732 3735 3737 3739 3740 3744 3818 3819 3819 3820 3823", "B3LYP-D4_atoms_Å": "Ce 0.000 0.000 0.000; N 2.924 -4.158 0.680; C 1.455 -4.033 0.846; C 0.976 -2.634 0.537; O -0.253 -2.372 0.670; O 1.788 -1.746 0.154; H 3.232 -5.117 0.894; H 3.222 -3.944 -0.282; H 0.960 -4.746 0.172; H 1.192 -4.290 1.881; O -2.429 -0.347 0.351; O 2.003 1.093 1.023; O 1.476 0.530 -1.948; O -0.342 0.204 2.443; O -0.732 -1.144 -2.061; O -0.608 1.924 -0.355; H 3.437 -3.522 1.308; H -3.031 0.143 -0.232; H -2.742 -1.267 0.352; H 2.850 0.658 0.829; H 2.127 2.030 0.801; H 2.032 -0.210 -2.246; H 2.086 1.271 -1.795; H -1.013 -0.380 2.834; H 0.450 0.118 2.999; H -0.731 -0.633 -2.888; H -1.589 -1.601 -2.024; H -0.617 2.361 -1.226", "its_clusters_with_outer_waters": [{"hydrogen_bonds_given_to_the_outer_waters": 14, "hydrogen_bonds_taken_from_them": 4, "ωB97M-V_charge_on_them_e": 0.72, "B3LYP-D4_bonds_to_the_centre_Å": {"carboxyl O of C₂H₅NO₂": [2.54, 2.597], "OH": [2.041], "H₂O": [2.453, 2.455, 2.483, 2.487, 2.503]}, "ωB97M-V_chemical_potential_less_that_with_no_outer_waters_kJ_per_mol": -34.8}], "the_first_cluster's_B3LYP-D4_atoms_Å": "Ce 0.000 0.000 0.000; N 2.896 -4.358 -0.144; C 1.449 -4.225 0.121; C 0.957 -2.793 0.072; O -0.230 -2.555 0.408; O 1.716 -1.848 -0.303; H 3.191 -5.361 -0.054; H 3.146 -4.030 -1.091; H 0.887 -4.810 -0.620; H 1.229 -4.636 1.116; O -2.408 -0.544 0.305; O 2.053 0.891 1.122; O 1.450 0.873 -1.817; O -0.200 -0.265 2.433; O -0.778 -0.883 -2.152; O -0.724 1.907 0.075; H 3.446 -3.778 0.526; H -2.684 -1.289 -0.279; H -2.585 -0.854 1.227; H 2.301 0.373 1.928; H 2.849 0.919 0.532; H 1.493 0.298 -2.618; H 2.390 1.013 -1.540; H -0.981 -0.795 2.733; H 0.609 -0.626 2.858; H -0.094 -1.115 -2.824; H -1.441 -1.610 -2.097; H -0.154 2.613 0.490; O 1.123 3.521 1.252; H 1.597 2.671 1.393; H 0.893 3.836 2.140; O 3.985 -2.231 1.446; H 4.945 -2.086 1.286; H 3.530 -1.711 0.761; O 6.645 -1.892 0.728; H 7.205 -1.271 1.220; H 7.160 -2.714 0.680; O 2.408 -0.820 3.207; H 3.057 -1.412 2.756; H 2.811 -0.562 4.049; O 5.599 -0.891 -1.622; H 6.057 -1.269 -0.833; H 6.301 -0.620 -2.233; O -2.812 -2.584 -1.515; H -2.632 -3.469 -1.161; H -3.615 -2.675 -2.051; O -2.026 -4.062 1.836; H -1.571 -4.695 2.412; H -1.316 -3.656 1.286; O 1.398 -1.038 -3.778; H 1.459 -0.924 -4.738; H 2.189 -1.559 -3.493; O 3.372 -2.351 -2.436; H 4.225 -1.888 -2.274; H 2.819 -2.074 -1.674; O -2.508 -1.590 2.828; H -2.431 -2.557 2.622; H -3.163 -1.495 3.535; O 3.950 1.101 -0.780; H 4.430 1.941 -0.822; H 4.584 0.401 -1.085; O 3.552 -7.075 0.087; H 4.116 -7.406 -0.631; H 4.034 -7.301 0.899"}, {"species": "[CeO(C₂H₅NO₂)(H₂O)₅]²⁺", "spin": "singlet", "coordination_number": 7, "shape": "pentagonal bipyramidal", "opposite_each_other": ["H₂O and O"], "bonds_to_the_centre": [{"donor": "carboxyl O of C₂H₅NO₂", "B3LYP-D4_lengths_Å": [2.428], "ωB97M-V_bond_orders": [0.44]}, {"donor": "O", "B3LYP-D4_lengths_Å": [1.834], "ωB97M-V_bond_orders": [2.27]}, {"donor": "H₂O", "B3LYP-D4_lengths_Å": [2.552, 2.568, 2.569, 2.576, 2.588], "ωB97M-V_bond_orders": [0.33, 0.3, 0.31, 0.3, 0.31]}], "ωB97M-V_charges_e": {"Ce": 1.31, "C₂H₅NO₂": 0.37, "H₂O, on average": 0.16, "O": -0.48}, "the_ligands'_movable_protons_are_on": {"amine N": 1}, "most_positive_proton": {"on": "O", "ωB97M-V_charge_e": 0.432, "B3LYP-D4_bond_length_Å": 0.971}, "ωB97M-V_levels_eV": {"highest filled": -10.708, "lowest empty": -0.21}, "ωB97M-V_dipole_D": 22.28, "ωB97M-V_SMD_solvation_energy_kJ_per_mol": -1004.8, "B3LYP-D4_zero_point_energy_kJ_per_mol": 535.6, "symmetry_number": 1, "searched": {"relaxations by the learned potential": 352, "constitutions ranked by DFT": 64, "forms that DFT began to relax": 18}, "other_forms": [{"form": "[CeO(C₂H₅NO₂)(H₂O)₄]²⁺", "spin": "singlet", "shape": "pentagonal bipyramidal", "donors": {"carboxyl O of C₂H₅NO₂": 2, "H₂O": 4, "O": 1}, "the_ligands'_movable_protons_are_on": {"amine N": 1}, "free_energy_above_it_with_no_outer_waters_kJ_per_mol": {"ωB97M-V": -7.5, "PBE0-D3(BJ)": -4.4, "r²SCAN-D4": -3.6, "LC-ωPBE-D3(BJ)": -9.2}}, {"form": "[Ce(C₂H₅NO₂)(OH)₂(H₂O)₄]²⁺", "spin": "singlet", "shape": "dodecahedral", "donors": {"carboxyl O of C₂H₅NO₂": 2, "H₂O": 4, "OH": 2}, "the_ligands'_movable_protons_are_on": {"amine N": 1}, "free_energy_above_it_with_no_outer_waters_kJ_per_mol": {"ωB97M-V": 6.8, "PBE0-D3(BJ)": 12.0, "r²SCAN-D4": -12.8, "LC-ωPBE-D3(BJ)": 29.5}}], "B3LYP-D4_harmonic_wavenumbers_cm⁻¹": "19 35 40 45 56 61 66 70 74 89 95 97 111 126 130 140 142 153 167 204 213 220 234 240 251 257 277 299 305 315 323 356 403 420 431 434 521 535 590 659 727 869 889 950 1035 1097 1099 1329 1357 1406 1462 1487 1561 1565 1567 1569 1575 1584 1601 1620 3107 3174 3182 3410 3493 3494 3744 3752 3755 3757 3799 3825 3830 3835 3837", "B3LYP-D4_atoms_Å": "Ce 0.000 0.000 0.000; N 2.647 -3.231 2.655; C 1.297 -3.261 3.276; C 0.321 -2.331 2.564; O -0.838 -2.264 3.022; O 0.763 -1.702 1.555; H 3.065 -2.291 2.696; H 3.287 -3.877 3.136; H 0.921 -4.292 3.234; H 1.394 -2.964 4.329; O -2.107 -0.711 1.252; O -2.086 0.646 -1.366; O 0.168 1.457 1.100; O -0.094 -2.079 -1.538; O 2.532 -0.291 -0.313; O 0.766 1.487 -1.950; H 2.614 -3.504 1.663; H -2.717 -1.253 0.727; H -1.765 -1.310 1.975; H -1.969 0.767 -2.322; H -2.878 0.094 -1.267; H -0.219 -1.880 -2.481; H 0.700 -2.638 -1.497; H 2.879 -0.050 -1.187; H 2.866 -1.186 -0.137; H 0.371 2.374 -1.953; H 0.612 1.137 -2.843", "forms_compared_with_outer_waters": {"about": "Each is from its own search, and as DFT left it. Their free energies are by ωB97M-V and the learned potential's vibrations, and are unsure by about 10 kJ/mol. ", "forms": [{"form": "[CeO(C₂H₅NO₂)(H₂O)₅]²⁺", "spin": "singlet", "shape": "pentagonal bipyramidal", "donors": {"carboxyl O of C₂H₅NO₂": 1, "H₂O": 5, "O": 1}, "the_ligands'_movable_protons_are_on": {"amine N": 1}, "free_energy_kJ_per_mol": 0}, {"form": "[CeO(C₂H₅NO₂)(H₂O)₄]²⁺", "spin": "singlet", "shape": "pentagonal bipyramidal", "donors": {"carboxyl O of C₂H₅NO₂": 2, "H₂O": 4, "O": 1}, "the_ligands'_movable_protons_are_on": {"amine N": 1}, "free_energy_kJ_per_mol": 10}]}, "its_clusters_with_outer_waters": [{"hydrogen_bonds_given_to_the_outer_waters": 11, "hydrogen_bonds_taken_from_them": 5, "ωB97M-V_charge_on_them_e": 0.47, "B3LYP-D4_bonds_to_the_centre_Å": {"carboxyl O of C₂H₅NO₂": [2.372], "O": [1.873], "H₂O": [2.516, 2.55, 2.553, 2.559, 2.632]}, "ωB97M-V_chemical_potential_less_that_with_no_outer_waters_kJ_per_mol": -25.2}], "the_first_cluster's_B3LYP-D4_atoms_Å": "Ce 0.000 0.000 0.000; N 2.220 -3.654 2.273; C 0.851 -3.723 2.823; C -0.058 -2.648 2.241; O -1.264 -2.660 2.566; O 0.483 -1.809 1.457; H 2.661 -2.731 2.474; H 2.815 -4.405 2.682; H 0.425 -4.712 2.608; H 0.895 -3.601 3.915; O -2.244 -1.023 0.646; O -1.731 0.402 -1.841; O -0.213 1.278 1.352; O 0.447 -1.950 -1.586; O 2.505 0.050 0.237; O 1.003 1.851 -1.580; H 2.215 -3.766 1.236; H -2.477 -1.617 -0.099; H -2.034 -1.623 1.410; H -1.332 0.724 -2.681; H -2.117 -0.476 -2.047; H 0.822 -1.615 -2.441; H 1.088 -2.624 -1.236; H 2.961 -0.207 -0.609; H 2.889 -0.465 0.988; H 1.004 2.645 -0.982; H 1.941 1.664 -1.749; O 1.031 3.664 0.449; H 1.977 3.447 0.609; H 0.547 2.949 0.918; O 3.595 2.570 0.508; H 4.236 2.603 1.234; H 3.224 1.654 0.518; O 1.483 -0.824 -3.833; H 1.596 -1.326 -4.654; H 0.892 -0.063 -4.050; O 3.642 -0.336 -2.167; H 3.998 0.581 -2.268; H 2.924 -0.447 -2.832; O -0.197 1.334 -3.935; H -0.376 1.992 -4.623; H 0.270 1.802 -3.203; O 4.443 2.282 -2.127; H 4.260 2.479 -1.179; H 5.383 2.481 -2.255; O 3.727 -5.780 3.444; H 4.045 -6.426 2.792; H 4.527 -5.504 3.919; O 4.625 -2.702 -1.223; H 4.376 -1.814 -1.576; H 5.151 -2.521 -0.429; O 3.272 -1.030 2.611; H 2.634 -0.408 3.051; H 4.146 -0.819 2.971; O 2.216 -3.753 -0.595; H 2.154 -4.629 -1.005; H 3.122 -3.412 -0.829; O -2.286 -2.315 -1.809; H -1.310 -2.440 -1.833; H -2.678 -3.026 -2.336; O 1.368 0.652 3.585; H 1.697 1.486 3.950; H 0.811 0.911 2.812"}], "run_times": ["a search by a learned potential (OrbMol-v2, with a cheap continuum), with single points by B3LYP-D4 in C-PCM water in PySCF, 3 runs (3 to 37 atoms): 18 to 1,707 s each on 8 vCPUs (AMD EPYC, Intel Xeon).", "relaxation of the likeliest forms by B3LYP-D4 in C-PCM water, in PySCF, 7 runs (33 to 37 atoms): 1,037 to 3,158 s each on 16 vCPUs (AMD EPYC, Intel Xeon).", "a search by a learned potential (OrbMol-v2, with a cheap continuum), with single points and forces by B3LYP-D4 in C-PCM water in PySCF, 3 runs (33 to 34 atoms): 1,569 to 2,302 s each on 8 vCPUs (AMD EPYC, Intel Xeon).", "a search by a learned potential (OrbMol-v2, with a cheap continuum and a closed-shell stand-in for the centre), with single points and forces by B3LYP-D4 in C-PCM water in PySCF, 2 runs (33 to 34 atoms): 3,494 to 3,588 s each on 8 vCPUs (AMD EPYC, Intel Xeon).", "relaxation of the likeliest forms by B3LYP-D4 in C-PCM water, in PySCF (3 atoms): 17 s on 4 vCPUs (AMD EPYC).", "vibrations by B3LYP-D4 in C-PCM water, in PySCF (3 atoms): 5 s on 4 vCPUs (AMD EPYC).", "def2-TZVPD single points in PySCF, in four functionals in SMD water, and in ωB97M-V also in C-PCM and a vacuum, 4 runs (3 to 24 atoms): 11 to 2,757 s each on 4 vCPUs (AMD EPYC, Intel Xeon).", "def2-TZVPD single points in PySCF, in four functionals in SMD water, and in ωB97M-V also in C-PCM and a vacuum, 13 runs (27 to 34 atoms): 904 to 1,803 s each on 8 vCPUs (AMD EPYC, Intel Xeon).", "vibrations by B3LYP-D4 in C-PCM water, in PySCF, 2 runs (31 atoms): 1,312 to 1,339 s each on 32 vCPUs (AMD EPYC).", "vibrations by B3LYP-D4 in C-PCM water, in PySCF, 4 runs (24 to 28 atoms): 1,352 to 1,849 s each on 16 vCPUs (AMD EPYC, Intel Xeon).", "a search of outer waters by a learned potential (OrbMol-v2, with a cheap continuum), 5 runs (60 to 69 atoms): 1,023 to 2,555 s each on 32 vCPUs (AMD EPYC, Intel Xeon).", "relaxation with outer waters by B3LYP-D4 in C-PCM water, in PySCF, 10 runs (60 to 69 atoms): 1,318 to 6,894 s each on 32 vCPUs (AMD EPYC, Intel Xeon).", "a search of outer waters by a learned potential (OrbMol-v2, with a cheap continuum), with a closed-shell stand-in for the centre, 5 runs (60 to 69 atoms): 1,333 to 2,475 s each on 32 vCPUs (AMD EPYC).", "def2-TZVPD single points in PySCF, in three functionals in SMD water, 4 runs (60 to 67 atoms): 1,759 to 3,003 s each on 32 vCPUs (AMD EPYC).", "vibrations with outer waters by B3LYP-D4 in C-PCM water, in PySCF, 8 runs (63 to 64 atoms): 3,617 to 6,612 s each on 32 vCPUs (AMD EPYC, Intel Xeon).", "a search for forms with more bound waters by a learned potential (OrbMol-v2, with a cheap continuum), with single points by B3LYP-D4 in C-PCM water in PySCF (33 atoms): 355 s on 8 vCPUs (Intel Xeon)."]}